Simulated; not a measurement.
{"formula": "Ni2Pd2Pt", "space_group": "Immm", "property": "Bader charges", "method": {"name": "r²SCAN, with Bader's analysis of the density", "program": "our DFT code", "known_error": "In our tests on over 100 crystals, our DFT code's and VASP's mean charges of an element differed by 0.01 e in the median, and by about 0.3 e at most, in perchlorates, where our DFT code's match a calculation with all the electrons."}, "notes": ["A Bader charge is not an oxidation state: in a salt it's usually smaller, and in an alloy it also counts how the atoms share the space.", "Our own script averages the atoms' charges, and gives any maximum of the density on a bond between two like atoms of a non-metal or metalloid to those atoms.", "Electrons between the atoms, as in an electride, count as an atom's unless the density has a maximum there.", "The values leave out spin–orbit coupling.", "The remaining notes are on the crystal's structure and ground state.", "r²SCAN can give a metal moments that are too large, or that the real one lacks, and can choose the wrong order."], "values": {"mean_charges_e": {"Ni": 0.38, "Pd": -0.14, "Pt": -0.47}, "mean_basin_volumes_Å3": {"Ni": 10.4, "Pd": 14.9, "Pt": 16.6}}, "structure": {"cell": {"a": 2.721, "b": 3.604, "c": 13.711}, "sites": [["Ni", "4i", 0, 0, 0.4032], ["Pd", "4i", 0, 0, 0.1949], ["Pt", "2a", 0, 0, 0]], "relaxed_in": "r²SCAN", "starting_structure": "a calculated one from the Alexandria database"}, "ground_state": {"method": "r²SCAN", "program": "our DFT code", "energy_above_hull_meV_per_atom": 28, "magnetic_order": "ferromagnetic"}, "run_times": {"this_property": ["Our DFT code, r²SCAN single point with Bader charges (5 atoms, 1,280 k-points, spin-polarised): 1.9 min on 4 vCPUs (AMD EPYC)."]}}